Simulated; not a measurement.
{"formula": "CaFe2(PO4)2(OH)", "space_group": "Pbam", "property": "Bader charges", "method": {"name": "r²SCAN+U (U = 2.5 eV on Fe), with Bader's analysis of the density", "program": "our DFT code", "known_error": "In our tests on over 100 crystals, our DFT code's and VASP's mean charges of an element differed by 0.01 e in the median, and by about 0.3 e at most, in perchlorates, where our DFT code's match a calculation with all the electrons."}, "notes": ["Sites are numbered by element in the order of the structure's list, and are given only where an element's atoms differ by 0.05 e or more.", "A Bader charge is not an oxidation state: in a salt it's usually smaller, and in an alloy it also counts how the atoms share the space.", "Our own script averages the atoms' charges, and gives any maximum of the density on a bond between two like atoms of a non-metal or metalloid to those atoms.", "The remaining notes are on the crystal's structure and ground state.", "In our tests on oxides, the gap in r²SCAN with a U missed measured ones by 0.5 eV on average, and was about as often too wide as too narrow.", "r²SCAN+U can choose the wrong magnetic order, or give one to a crystal that really has none."], "values": {"mean_charges_e": {"Ca": 1.67, "Fe": 1.77, "H": 0.63, "P": 3.87, "O": -1.51}, "charges_of_unlike_sites_e": {"Fe1": 1.52, "Fe2": 2.02, "O1": -1.56, "O2": -1.57, "O3": -1.51, "O4": -1.28, "O5": -1.51, "O6": -1.55, "O7": -1.53}, "mean_basin_volumes_Å3": {"Ca": 12.4, "Fe": 8.5, "H": 1.5, "P": 2.8, "O": 14.4}}, "structure": {"cell": {"a": 9.552, "b": 10.821, "c": 6.421}, "sites": [["Ca", "4g", 0.0768, 0.2645, 0], ["Fe", "4e", 0, 0, 0.2624], ["Fe", "4h", 0.1608, 0.4447, 0.5], ["H", "4h", 0.1758, 0.118, 0.5], ["P", "4g", 0.2048, 0.5222, 0], ["P", "4h", 0.0877, 0.7554, 0.5], ["O", "4g", 0.1322, 0.0349, 0], ["O", "4g", 0.1475, 0.6517, 0], ["O", "4h", 0.0502, 0.615, 0.5], ["O", "4h", 0.1606, 0.0285, 0.5], ["O", "4h", 0.2524, 0.2736, 0.5], ["O", "8i", 0.0229, 0.8139, 0.3041], ["O", "8i", 0.1584, 0.4411, 0.1873]], "relaxed_in": "r²SCAN+U (U = 2.5 eV on Fe)", "starting_structure": "a measured one from the Crystallography Open Database"}, "ground_state": {"method": "r²SCAN+U", "program": "our DFT code", "energy_above_hull_meV_per_atom": 0, "magnetic_order": "antiferromagnetic"}, "run_times": {"this_property": ["Our DFT code, r²SCAN+U single point with Bader charges (120 atoms, 36 k-points, spin-polarised): 19 min on 16 vCPUs (AMD EPYC)."]}}